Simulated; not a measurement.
{"what": "The least recoil energy that knocks Cu off a surface, as in sputtering and in the ion step of plasma atomic layer etching", "surface": "bare Cu(111), then modified (added O: 18 in the cell, or 27.3 per nm²)", "kick": "It's given to the Cu atom, along the outward normal.", "series": "Other records change the material, its ending, the modifier, its coverage, the kicked atoms or the angle.", "method": "Born–Oppenheimer molecular dynamics in plane-wave PAW DFT, with r²SCAN in VASP, a cutoff of 400 eV and no dipole correction. It has a shifted 2×2 mesh, Gaussian smearing of 0.2 eV, whose free energy it follows, and the PAW files Cu and O.", "search": "The kicked atoms are given one common velocity, and the rest start still, at 0 K. Velocity Verlet moves them on VASP's forces, with no thermostat and a time step that keeps each move under about 0.1 Å. As bonds stretch, the electrons are solved again from spin-polarised starts, and a lower state is taken. A trial near the threshold then goes back to about where that state became the lower. The energy that it still gains is added to the outward motion of the kicked atoms and their ligands. A trial ends once the leading atom has turned back, or has come clear, with whatever it carries, by 2.5 Å more than the covalent radii's sum and at least 4 Å, or by 0.8 Å less once it's over the whole slab and pulled by under 0.2 eV/Å. One that does neither in 1.6 ps or 700 steps, or that nears the slab's next image, counts as not leaving. One that is clear counts as leaving if it has energy to spare. That is its kinetic energy along the normal, less the binding that remains and the numerical drift of the total energy, of which a hot molecule, or one with atoms that weren't kicked, is charged only its rise's share. The binding comes from the slab and the fragment calculated apart, each neutral and as it stands. Kicks are tried until one that takes it off and one that doesn't lie within 6%. That assumes that a stronger kick never does less, which can fail where the atom runs into others or can take them with it. Where that seemed likely, a weaker kick was tried too.", "limits": "This is one site and one direction, and counts only the first flight. What leaves is taken to be neutral, and the electrons stay in their lowest state that was found. Their total spin is free to change, which a real flight may be too quick for, and would then cost more. There are no vibrations, which would spread the threshold, and no spin–orbit coupling, which would lower it for a heavy open-shell atom. It isn't the ion energy at which sputtering begins, since an ion passes on only part of its energy, and that has to be turned outwards.", "check_against_measurements": "Three thresholds in r²SCAN were checked against electron-beam damage. A threshold's largest part is the energy to free an atom, which was checked by 24 elements' cohesive energies, without zero-point or spin–orbit terms. In r²SCAN those are a mean of 0.36 eV (6%) off, and the differences between elements 0.51 eV (25%), of which 94% have the right sign. The three thresholds meet the marks that were set beforehand, but those differences miss theirs, of 20%, so a comparison between elemental solids is rough. Cu's own cohesive energy is 3.86 eV, 10.7% over the measured one (Kittel, 2005). Its bonds to other elements weren't checked.", "slab": "Cu₆₀O₁₈, over 66 Å². The slab was cut from the bulk crystal, with 5 atomic layers. The lowest 2 are held at the bulk's places. The modified layer is the lowest, in r²SCAN+rVV10 in our DFT code, of those that learned potentials proposed after 17,964 trial structures. A plasma leaves a layer that is less ordered, and often thicker. Its lattice is r²SCAN+rVV10's, from our DFT code. Its free atoms were relaxed in r²SCAN in VASP, to a largest force of 0.04 eV/Å.", "threshold_in_r²SCAN": {"eV": 7.56, "between_eV": [7.358, 7.763], "found": "as the middle of those two kicks, to within 2.7%", "the_Cu_leaves_just_above_it_as": "Cu", "ratio_to_the_frozen_removal_energy": 1.33}, "the_kicked_atoms": {"about": "In r²SCAN, before the kick. Bonds are judged by distance, up to 1.25 times the covalent radii's sum, but none is counted between a compound's cations, and only one for an H on a non-metal. Bader's charges scatter by about 0.1 e between like atoms.", "kicked_mass_Da": 63.5, "depth_of_the_Cu_under_the_highest_atom_Å": 0.12, "bonds_to_the_rest_Å": {"Cu–Cu": [2.48, 2.63, 2.88, 3.01, 3.03], "Cu–O": [1.81, 1.84, 2.3]}, "Bader_charges_e": {"the_kicked_Cu": 0.79, "mean_of_the_atoms_that_hold_it": {"Cu": 0.7, "O": -1.04}}, "the_slab's_moment_μB": 5.37}, "frozen_removal_energy": {"about": "The energy to take the kicked atoms far away with every atom frozen, theirs and the slab's, as single points on the r²SCAN structure. The slab and the free atoms are each neutral, and each the lowest that a few starting spins led to. The other methods start from r²SCAN's electronic states, and only rVV10 has long-range dispersion. Nothing relaxes, so it's more than a desorption energy.", "eV": {"r²SCAN": 5.68, "r²SCAN+rVV10": 5.9, "PBEsol": 5.81, "RPBE": 4.33}, "the_methods": "agree that it costs energy", "spread_eV": 1.56, "spread_%_of_r²SCAN's": 27.5, "moments_in_r²SCAN_μB": {"free Cu": 1, "the slab that is left": 6.55}, "note": "The slab that is left has 1.4 μB in PBEsol and 3.4 μB in RPBE."}, "trials_in_r²SCAN": [{"kick_eV": 7.358, "outcome": "the Cu turned back", "after_fs": 430, "steps_calculated": 155, "highest_rise_Å": 4.14, "gained_by_changes_of_spin_state_eV": 0.09, "drift_of_the_total_energy_%_of_the_kick": -0.5}, {"kick_eV": 7.763, "outcome": "Cu leaves", "after_fs": 152, "steps_calculated": 65, "highest_rise_Å": 3.93, "kinetic_energy_along_the_normal_eV": 0.47, "binding_that_remains_eV": 0.16, "spare_eV": 0.36, "gained_by_changes_of_spin_state_eV": 0.09, "drift_of_the_total_energy_%_of_the_kick": -0.7}, {"kick_eV": 8.246, "outcome": "Cu leaves", "after_fs": 141, "steps_calculated": 76, "highest_rise_Å": 4.21, "drift_of_the_total_energy_%_of_the_kick": 1.9}], "the_slowest_flight_that_left": {"about": "In r²SCAN, after the kick of 7.763 eV. The rise, the kinetic energy and the pull are along the normal, for the centre of mass of the kicked atoms with any ligands that hung on them, less any that have broken away. Their moment is that within the PAW spheres, which hold only part of it.", "columns": ["fs", "rise_Å", "kinetic_energy_eV", "the_cell's_potential_energy_eV", "pull_back_eV_per_Å", "moment_μB"], "rows": [[10.47, 0.5, 7.41, 0.32, 1.25, 0.22], [22.1, 1.04, 6.49, 1.15, 2.64, 0.22], [34.92, 1.58, 4.93, 2.46, 3.17, 0.17], [47.35, 2.02, 3.46, 3.76, 3.25, 0.09], [65.02, 2.52, 1.97, 4.89, 2.59, 0.01], [89.02, 3.02, 1.09, 5.77, 1.0, 0.16], [119.02, 3.5, 0.68, 6.13, 0.7, 0.19]], "hardest_pull_eV_per_Å": 3.43, "at_a_rise_of_Å": 1.84, "as_Cu_comes_clear": {"angle_from_the_normal_deg": 7, "kinetic_energy_of_its_sideways_motion_eV": 0.01, "kinetic_energy_of_the_slab_eV": 1.19, "largest_move_of_an_atom_of_the_slab_Å": 0.95}}, "least_energy_of_a_particle_that_could_give_the_kick": {"about": "By the kinematics of one elastic head-on collision, from the r²SCAN threshold. They hold only for one direct hit from behind the atom, as by an electron that has crossed a thin foil, and aren't thresholds for a plasma's ions.", "an_ion_eV": {"He": 33.9, "Ne": 10.3, "Ar": 7.98, "Kr": 7.71, "Xe": 8.6}, "an_electron_keV": 185.0}, "tests_of_the_method": {"The frozen removal energy in r²SCAN on a shifted 4×4 mesh": {"eV": 5.67, "difference_eV": -0.01, "difference_%": -0.1}}, "structure": {"about": "In Å, with atoms counted from 0.", "cell": [[8.721, 0.0, 0.0], [-4.36, 7.553, 0.0], [0.0, 0.0, 25.9]], "symbols": ["Cu", "Cu", "Cu", "Cu", "Cu", "Cu", "Cu", "Cu", "Cu", "Cu", "Cu", "Cu", "Cu", "Cu", "Cu", "Cu", "Cu", "Cu", "Cu", "Cu", "Cu", "Cu", "Cu", "Cu", "Cu", "Cu", "Cu", "Cu", "Cu", "Cu", "Cu", "Cu", "Cu", "Cu", "Cu", "Cu", "Cu", "Cu", "Cu", "Cu", "Cu", "Cu", "O", "O", "O", "O", "O", "O", "Cu", "Cu", "Cu", "Cu", "Cu", "Cu", "Cu", "Cu", "Cu", "Cu", "Cu", "Cu", "Cu", "Cu", "Cu", "Cu", "Cu", "Cu", "O", "O", "O", "O", "O", "O", "O", "O", "O", "O", "O", "O"], "positions": [[-1.454, 2.518, 2.0], [-1.454, 5.035, 2.0], [-3.634, 6.294, 2.0], [0.727, 1.259, 2.0], [0.727, 3.776, 2.0], [2.907, 0.0, 2.0], [2.907, 2.518, 2.0], [2.907, 5.035, 2.0], [0.727, 6.294, 2.0], [5.087, 1.259, 2.0], [5.087, 3.776, 2.0], [7.267, 0.0, 2.0], [-0.727, 1.259, 4.056], [-0.727, 3.776, 4.056], [-2.907, 5.035, 4.056], [1.454, 0.0, 4.056], [1.454, 2.518, 4.056], [-0.727, 6.294, 4.056], [3.634, 1.259, 4.056], [3.634, 3.776, 4.056], [1.454, 5.035, 4.056], [5.814, 0.0, 4.056], [5.814, 2.518, 4.056], [3.634, 6.294, 4.056], [0.016, 0.01, 6.107], [0.015, 2.518, 6.062], [-2.224, 3.831, 6.174], [-2.24, 6.303, 6.053], [2.126, 1.237, 6.093], [0.022, 5.02, 6.142], [-4.734, 3.482, 8.493], [-0.145, 3.51, 12.837], [-4.26, 1.631, 11.043], [-2.427, 3.623, 10.555], [2.196, -2.089, 8.444], [1.984, 1.581, 8.904], [-4.619, 7.852, 13.284], [4.355, -0.146, 8.803], [-1.956, -0.378, 11.115], [-1.733, 5.346, 13.349], [0.275, 5.516, 11.151], [1.692, 2.006, 13.35], [-3.508, 4.546, 9.381], [-1.424, 2.731, 11.766], [1.113, 0.583, 10.183], [-0.498, 6.489, 12.589], [-5.25, 6.449, 7.56], [-2.806, 7.758, 13.066], [4.351, -0.005, 5.997], [4.38, 2.518, 6.142], [2.136, 3.833, 6.124], [2.165, 6.285, 6.053], [6.576, 1.231, 6.07], [4.372, 5.022, 6.176], [-0.066, 3.582, 8.658], [4.45, 3.606, 12.854], [-0.208, 1.707, 10.846], [2.229, 3.513, 10.736], [6.628, -2.045, 8.609], [6.669, 1.649, 8.899], [0.961, 7.391, 13.253], [8.768, -0.251, 8.91], [2.388, -0.288, 11.443], [2.275, 5.048, 12.96], [4.323, 5.376, 10.794], [6.396, 2.443, 13.86], [1.099, 4.57, 9.707], [5.172, 1.062, 7.46], [-0.822, 6.295, 7.43], [6.775, 0.672, 13.956], [-1.244, 2.692, 7.565], [5.77, 4.171, 13.979], [2.72, 2.53, 7.52], [1.33, 3.78, 13.857], [3.532, 6.217, 12.233], [3.264, -1.191, 10.003], [5.621, 0.602, 10.06], [-5.53, 2.543, 11.989]], "held_atoms": [0, 1, 2, 3, 4, 5, 6, 7, 8, 9, 10, 11, 12, 13, 14, 15, 16, 17, 18, 19, 20, 21, 22, 23], "kicked_atoms": [65], "direction_of_the_kick": [0, 0, 1], "moves_of_over_0.2_Å_by_the_end_of_the_trial_at_7.763_eV": {"Cu 36": [-0.24, 0.17, 0.33], "Cu 39": [0.2, -0.08, 0.37], "Cu 40": [-0.01, 0.0, 0.22], "O 45": [-0.09, 0.03, 0.22], "O 47": [-0.25, 0.18, 0.01], "Cu 55": [0.6, -0.45, 0.58], "Cu 57": [0.2, 0.0, 0.17], "Cu 60": [-0.21, 0.08, 0.36], "Cu 62": [-0.09, -0.07, 0.18], "Cu 65": [-0.13, -0.12, 3.93], "O 66": [0.06, -0.07, 0.18], "O 69": [-0.16, -0.11, 0.36], "O 71": [0.26, 0.0, 0.43], "O 77": [0.3, 0.16, 0.4]}}, "run_times": ["r²SCAN relaxation in VASP, 2 runs (78 atoms): 4,001 to 4,112 s each on 32 vCPUs (AMD EPYC).", "single point in VASP (r²SCAN), 6 runs (77 to 78 atoms): 1,134 to 18,336 s each on 32 vCPUs (AMD EPYC).", "single points of a free atom or molecule in VASP, in several spin states (r²SCAN) (1 atoms): 79 s on 16 vCPUs (AMD EPYC).", "a leg of a r²SCAN trajectory in VASP, 18 runs (78 atoms): 3,451 to 17,422 s each on 32 vCPUs (AMD EPYC, Intel Xeon).", "single points in VASP (r²SCAN, r²SCAN+rVV10, PBEsol, RPBE), 2 runs (77 to 78 atoms): 1,811 to 3,522 s each on 32 vCPUs (AMD EPYC, Intel Xeon).", "single points of a free atom or molecule in VASP, in several spin states (r²SCAN, r²SCAN+rVV10, PBEsol, RPBE) (1 atoms): 105 s on 16 vCPUs (AMD EPYC).", "r²SCAN single point in VASP, with Bader's charges by critic2 (78 atoms): 897 s on 32 vCPUs (Intel Xeon)."]}